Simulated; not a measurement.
{"material": "amorphous SiO₂/largely crystalline HfO₂ with an oxide layer of 50% Bi and 50% La", "family": "dipole layers between amorphous silica and largely crystalline hafnia", "design": {"dopant": "La", "codopant": "Bi", "share": 50}, "added_cations_1e14_per_cm2": {"Bi": 3.63, "La": 3.63}, "method": "Learned potentials made this structure. NEP89 quenched the two films, and PET-MAD relaxed them, and then, with every mass set to 25 u, melted the middle of the stack at 5000 K, held it at 3200 K for 4.5 ps, cooled it to 1400 K in 9 ps and then to 100 K, and relaxed it. r²SCAN at 500 eV (PAW, Γ point, dipole correction) then relaxed it for up to 12 steps, towards 0.12 eV/Å. Atoms tagged 0 stayed where the potentials put them, and those tagged 2 moved as one body. The undoped stacks' and crystalline oxides' values were calculated beforehand in the DFT code, with the same PAW files. A threshold shift is the vacuum step of a blank, which is the same stack with a layer of HfO₂, less this stack's.", "check_against_measurements": "This method missed its check: for six elements, differences between mean shifts were 0.32 V off, where 0.25 was allowed and predicting no change gives 0.44. That supports a large change's direction, and not its size. The other quantities are unchecked. No measured shift was compared for Bi.", "limits": "There is no silicon channel, gate metal or fixed charge, and the layer was put at the interface by hand. The potentials have no explicit long-range electrostatics. PET-MAD's energies favour large dipoles more than r²SCAN's do, so it probably exaggerates differences between layers. The slab's free faces can set its gap. The melt's height is fixed by an assumed volume for each oxide, which the added thickness mostly repeats.", "note": "This is one small glass. Its step scatters from glass to glass by 0.6 to 1.2 V, depending on the layer, so only the mean of many is a prediction. A state's shares are as the DFT code divides it among the atoms, and another division would give other shares.", "zero_of_the_shifts": "The blank only adds HfO₂ to HfO₂, which should shift nothing, yet its vacuum step lies 0.26 ± 0.05 V from that of the stack with no layer, for an unknown cause. So the zero of these shifts is unsure by about that much, and those from the blank were mostly more negative than the measured ones.", "threshold_shift_of_all_cells_V": {"mean": -0.727, "standard_error": 0.077, "cells": 128, "mean_from_the_stack_with_no_layer": -0.463}, "r2SCAN": {"vacuum_step_hafnia_less_silica_eV": -0.407, "slab_gap_eV": 3.504, "highest_filled_state_shares": {"O": 0.95, "Si": 0.0, "Hf": 0.04, "Bi": 0.0, "La": 0.0}, "lowest_empty_state_shares": {"O": 0.42, "Si": 0.02, "Hf": 0.02, "Bi": 0.47, "La": 0.07}, "threshold_shift_V": -1.269, "largest_force_left_eV_per_angstrom": 0.853, "dopants": {"Bi": {"effective_coordination_number": 3.44, "oxygen_bond_angstrom": 2.152, "share_of_its_oxygens_on_Si": 0.54, "share_of_its_oxygens_on_Hf": 0.38}, "La": {"effective_coordination_number": 6.54, "oxygen_bond_angstrom": 2.479, "share_of_its_oxygens_on_Si": 0.43, "share_of_its_oxygens_on_Hf": 0.57}}, "Si_O_Si_bridges": 42, "oxygens_on_one_Si": 12, "O_O_bonds": 0}, "structure_from_the_learned_potentials": {"cell_angstrom": [10.5, 10.5, 30.0], "elements": "O O O O Si O O Si Si Si O O Si O O O O Si Si O O O O O Si Si O Si O O O O O Si Si Si O Si Si Si Si O O O O O O Si O O O O O O O O O O Si Si Si O O Si O O Si O O O Si O O O Hf O O Hf O O O Hf O O Hf O Hf Hf O O O O Hf Hf Hf O O O Hf Hf O O O O O O O Hf Hf Hf Hf O O Hf Hf O O O O Hf O O Hf Hf O Hf O Hf O O O Hf O O O O O O Hf O O O O O O O O O Bi O O O Bi O La La Bi O O Bi La O O La", "tags": "01001011111001110110111010011010100000000111001001101010000100000110111021211212122221222112111221122222221111111222111112112112121212122222121111111111111111111111", "positions_angstrom": [[6.782, 2.084, 7.7], [9.094, 8.416, 11.141], [2.41, 1.189, 8.497], [6.141, 0.869, 5.46], [1.836, 9.714, 13.606], [6.708, 7.78, 6.729], [5.537, 10.124, 12.339], [0.037, 1.871, 11.312], [8.452, 7.239, 10.155], [5.791, 1.563, 15.811], [3.331, 3.29, 13.022], [4.824, 8.987, 5.581], [7.979, 6.825, 7.147], [5.355, 2.242, 12.016], [4.622, 6.209, 10.012], [9.165, 5.892, 10.646], [10.348, 5.186, 8.382], [2.393, 0.418, 9.917], [4.718, 8.886, 13.097], [9.706, 1.882, 8.103], [1.414, 1.101, 10.981], [7.121, 1.187, 14.851], [6.923, 6.974, 10.663], [5.014, 4.557, 7.897], [5.195, 0.794, 11.293], [10.426, 5.354, 6.767], [1.465, 5.712, 6.315], [3.064, 2.186, 14.272], [2.099, 9.364, 9.559], [2.702, 5.34, 8.592], [2.161, 0.846, 13.809], [10.083, 3.88, 6.21], [2.266, 6.903, 17.158], [9.359, 0.531, 8.937], [7.016, 2.098, 6.087], [4.957, 0.007, 6.188], [5.346, 5.989, 5.639], [6.513, 0.741, 8.557], [1.21, 9.049, 8.221], [5.143, 7.518, 6.248], [9.977, 2.309, 6.556], [4.486, 1.594, 14.797], [10.069, 1.857, 12.875], [0.029, 3.342, 10.726], [9.336, 6.486, 6.271], [7.905, 10.429, 8.576], [3.808, 0.511, 10.623], [2.366, 6.455, 7.466], [0.948, 1.643, 6.221], [5.767, 0.297, 16.848], [6.268, 0.97, 10.118], [7.331, 5.355, 7.336], [1.687, 9.046, 15.054], [8.602, 1.874, 5.747], [3.91, 3.741, 10.355], [1.222, 7.476, 8.011], [6.362, 3.542, 5.687], [3.753, 7.246, 7.112], [2.174, 0.802, 6.901], [5.572, 6.401, 11.31], [5.979, 4.816, 6.617], [10.334, 9.829, 8.496], [5.356, 10.391, 7.786], [4.13, 4.898, 9.214], [1.809, 9.721, 6.873], [3.135, 9.123, 12.833], [4.478, 3.609, 11.906], [3.577, 0.885, 6.081], [9.392, 0.964, 10.51], [5.449, 4.924, 12.094], [9.429, 8.859, 12.717], [8.545, 7.534, 8.466], [7.606, 5.622, 22.713], [7.624, 4.466, 18.576], [2.354, 6.741, 23.01], [2.402, 7.019, 20.804], [0.475, 9.449, 12.731], [9.356, 1.489, 23.011], [2.336, 9.535, 20.537], [7.604, 8.148, 22.521], [0.491, 7.02, 19.019], [4.104, 4.157, 24.11], [4.096, 2.901, 22.527], [5.854, 8.114, 24.473], [2.354, 1.492, 23.011], [7.643, 6.997, 18.987], [5.856, 6.74, 23.005], [4.103, 9.406, 24.108], [2.357, 5.307, 24.54], [4.063, 4.657, 18.83], [2.3, 0.015, 17.14], [0.601, 8.147, 22.524], [7.573, 8.393, 20.43], [2.408, 0.488, 19.092], [4.085, 3.218, 20.355], [5.857, 5.306, 24.533], [0.602, 2.898, 22.529], [5.866, 9.588, 20.634], [5.887, 0.508, 19.101], [5.855, 1.49, 23.01], [9.355, 2.862, 24.481], [2.352, 8.114, 24.479], [5.854, 0.054, 24.536], [2.355, 0.056, 24.537], [4.104, 0.375, 22.718], [7.604, 2.898, 22.526], [5.915, 4.278, 20.486], [9.303, 5.8, 19.129], [7.598, 3.109, 20.338], [0.663, 3.103, 20.305], [4.144, 8.444, 20.443], [4.214, 7.194, 18.855], [7.616, 9.731, 18.815], [0.604, 9.403, 24.108], [7.605, 9.402, 24.106], [9.355, 0.052, 24.538], [0.799, 4.515, 18.5], [4.083, 1.764, 18.957], [5.831, 7.029, 20.851], [9.292, 0.411, 19.249], [9.335, 6.999, 20.894], [7.605, 0.373, 22.719], [2.438, 5.897, 19.048], [5.815, 5.812, 19.035], [9.354, 8.111, 24.476], [0.563, 8.414, 20.462], [2.286, 4.304, 20.541], [7.606, 4.156, 24.106], [5.898, 1.764, 20.819], [9.354, 5.305, 24.535], [7.646, 1.725, 18.881], [0.605, 4.154, 24.113], [0.395, 9.635, 18.797], [5.854, 2.865, 24.478], [4.179, 9.752, 18.804], [0.605, 0.371, 22.718], [0.607, 5.62, 22.719], [2.353, 2.865, 24.483], [9.357, 6.739, 23.006], [4.096, 8.15, 22.524], [9.379, 1.725, 20.843], [4.104, 5.624, 22.718], [0.579, 1.69, 18.773], [2.161, 2.862, 15.393], [2.289, 1.779, 20.836], [9.797, 3.086, 16.264], [9.117, 7.928, 13.996], [5.175, 8.835, 14.629], [7.954, 1.574, 12.884], [5.95, 2.974, 16.532], [9.402, 4.233, 20.43], [9.309, 9.548, 20.753], [7.364, 4.571, 16.416], [5.051, 7.487, 12.356], [3.783, 8.683, 16.706], [7.568, 9.305, 15.389], [0.572, 5.265, 10.277], [9.399, 10.052, 16.426], [5.998, 6.027, 17.004], [0.608, 4.651, 16.329], [0.266, 8.112, 16.805], [9.474, 6.049, 17.016], [8.35, 10.071, 13.106], [0.552, 1.176, 16.052]]}, "structure_after_r2SCAN": {"cell_angstrom": [10.5, 10.5, 30.0], "elements": "O O O O Si O O Si Si Si O O Si O O O O Si Si O O O O O Si Si O Si O O O O O Si Si Si O Si Si Si Si O O O O O O Si O O O O O O O O O O Si Si Si O O Si O O Si O O O Si O O O Hf O O Hf O O O Hf O O Hf O Hf Hf O O O O Hf Hf Hf O O O Hf Hf O O O O O O O Hf Hf Hf Hf O O Hf Hf O O O O Hf O O Hf Hf O Hf O Hf O O O Hf O O O O O O Hf O O O O O O O O O Bi O O O Bi O La La Bi O O Bi La O O La", "tags": "01001011111001110110111010011010100000000111001001101010000100000110111021211212122221222112111221122222221111111222111112112112121212122222121111111111111111111111", "positions_angstrom": [[6.782, 2.084, 7.7], [8.633, 8.706, 11.118], [2.41, 1.189, 8.497], [6.141, 0.869, 5.46], [1.674, 9.67, 13.222], [6.708, 7.78, 6.729], [5.527, 10.11, 12.194], [0.048, 1.917, 11.236], [8.435, 7.356, 10.175], [5.33, 1.806, 15.436], [3.052, 3.287, 12.683], [4.824, 8.987, 5.581], [7.979, 6.825, 7.147], [5.394, 2.311, 12.074], [4.599, 6.223, 9.966], [9.497, 6.29, 10.768], [10.348, 5.186, 8.382], [2.439, 0.446, 9.917], [4.555, 8.943, 12.807], [9.706, 1.882, 8.103], [1.467, 1.226, 10.91], [6.734, 1.485, 14.656], [6.993, 6.675, 10.624], [5.014, 4.557, 7.897], [5.257, 0.894, 11.267], [10.426, 5.354, 6.767], [1.465, 5.712, 6.315], [2.7, 2.216, 13.929], [2.12, 9.391, 9.55], [2.702, 5.34, 8.592], [1.916, 0.763, 13.623], [10.083, 3.88, 6.21], [1.64, 6.62, 16.413], [9.359, 0.531, 8.937], [7.016, 2.098, 6.087], [4.957, 0.007, 6.188], [5.346, 5.989, 5.639], [6.513, 0.741, 8.557], [1.21, 9.049, 8.221], [5.143, 7.518, 6.248], [9.977, 2.309, 6.556], [4.128, 1.656, 14.373], [10.26, 1.999, 12.82], [-0.15, 3.38, 10.617], [9.336, 6.486, 6.271], [7.905, 10.429, 8.576], [3.869, 0.663, 10.561], [2.366, 6.455, 7.466], [0.948, 1.643, 6.221], [5.252, 0.503, 16.395], [6.309, 1.134, 10.088], [7.331, 5.355, 7.336], [1.566, 8.661, 14.461], [8.602, 1.874, 5.747], [3.964, 3.674, 10.245], [1.222, 7.476, 8.011], [6.362, 3.542, 5.687], [3.753, 7.246, 7.112], [2.174, 0.802, 6.901], [5.556, 6.361, 11.255], [5.979, 4.816, 6.617], [10.334, 9.829, 8.496], [5.356, 10.391, 7.786], [4.13, 4.898, 9.214], [1.809, 9.721, 6.873], [3.012, 9.229, 12.385], [4.408, 3.585, 11.827], [3.577, 0.885, 6.081], [9.441, 0.951, 10.49], [5.32, 4.932, 12.092], [9.149, 9.276, 12.605], [8.545, 7.534, 8.466], [7.012, 5.571, 22.006], [7.038, 4.504, 17.802], [1.76, 6.69, 22.302], [1.772, 6.94, 20.109], [0.268, 9.585, 12.396], [8.762, 1.438, 22.303], [1.797, 9.463, 19.924], [7.01, 8.097, 21.813], [-0.087, 7.005, 18.28], [3.51, 4.106, 23.402], [3.502, 2.85, 21.819], [5.26, 8.063, 23.765], [1.76, 1.441, 22.304], [7.04, 6.958, 18.287], [5.262, 6.689, 22.297], [3.509, 9.356, 23.4], [1.763, 5.256, 23.832], [3.474, 4.589, 18.169], [1.631, -0.201, 16.47], [0.007, 8.097, 21.816], [6.99, 8.345, 19.727], [1.828, 0.335, 18.414], [3.482, 3.142, 19.651], [5.263, 5.255, 23.826], [0.008, 2.847, 21.821], [5.29, 9.518, 19.976], [5.273, 0.468, 18.502], [5.261, 1.439, 22.302], [8.761, 2.811, 23.774], [1.758, 8.063, 23.772], [5.26, 0.003, 23.829], [1.761, 0.005, 23.83], [3.51, 0.324, 22.01], [7.01, 2.847, 21.818], [5.35, 4.211, 19.774], [8.718, 5.788, 18.394], [7.035, 3.063, 19.639], [0.039, 2.988, 19.61], [3.545, 8.374, 19.774], [3.536, 7.089, 18.214], [6.983, 9.641, 18.023], [0.01, 9.352, 23.401], [7.011, 9.351, 23.399], [8.761, 0.002, 23.83], [0.145, 4.471, 17.632], [3.485, 1.693, 18.27], [5.228, 6.954, 20.138], [8.721, 0.327, 18.45], [8.756, 6.938, 20.173], [7.011, 0.322, 22.012], [1.801, 5.783, 18.348], [5.206, 5.756, 18.399], [8.76, 8.06, 23.768], [-0.019, 8.334, 19.793], [1.63, 4.223, 19.778], [7.012, 4.105, 23.398], [5.282, 1.738, 20.146], [8.76, 5.254, 23.828], [7.049, 1.674, 18.22], [0.011, 4.104, 23.405], [-0.048, 9.646, 18.271], [5.26, 2.814, 23.77], [3.602, 9.662, 18.128], [0.011, 0.32, 22.011], [0.013, 5.569, 22.012], [1.759, 2.814, 23.775], [8.763, 6.688, 22.299], [3.502, 8.099, 21.816], [8.82, 1.662, 20.106], [3.51, 5.573, 22.011], [0.011, 1.683, 18.009], [1.778, 2.982, 14.976], [1.682, 1.699, 20.118], [9.059, 3.227, 15.106], [8.935, 8.386, 13.96], [4.86, 8.879, 14.371], [8.101, 2.257, 13.121], [5.307, 3.268, 16.055], [8.818, 4.189, 19.655], [8.68, 9.486, 19.991], [6.673, 4.841, 15.692], [5.009, 7.526, 12.177], [3.344, 8.302, 16.12], [7.072, 9.678, 15.348], [0.662, 5.217, 10.258], [8.965, 10.397, 16.301], [5.27, 6.232, 16.358], [-0.034, 4.845, 15.516], [-0.151, 8.288, 16.116], [8.865, 6.117, 16.256], [8.281, 10.619, 13.022], [0.131, 1.384, 15.498]]}, "run_times": ["melt and quench of 2 cells with the learned potential PET-MAD, 64 runs (164 atoms): 2,328 to 7,603 s each on 4 vCPUs (AMD EPYC, Intel Xeon).", "r²SCAN relaxation, 128 runs (164 atoms): 131 to 1,027 s each on 16 vCPUs (AMD EPYC, Intel Xeon).", "HSE06 single point, 4 runs (164 atoms): 417 to 1,067 s each on 16 vCPUs (AMD EPYC, Intel Xeon)."]}